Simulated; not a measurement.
{"property": "how strain changes a hop's barrier", "host": "zinc-blende GaP", "formula": "GaP", "defect": "an interstitial Ar", "symbol": "Ar_i", "method": "Plane-wave PAW DFT, in a supercell of 256 sites with one k-point away from Γ, Gaussian smearing of 0.01 eV and no symmetry, at 0 K and without vibrations, dispersion or spin–orbit coupling. The starts are the lowest form and the highest saddle of the lowest path for long-range travel that a search with elastic bands had found in r²SCAN, without strain and with an older build. r²SCAN relaxed the atoms to 0.005 eV/Å without strain, and to 0.01 at each strain of the series. The saddle, to twice those forces, came from a minimum-mode search that tested its curvature and order once but not its ends, and was mostly followed by relaxations across that mode and our own Newton steps along it. HSE06 and PBEsol each moved the atoms again, without strain. Each method has its own lattice and elastic constants, and its cutoff's middle is 450 eV in r²SCAN, 390 eV in HSE06 and 390 eV in PBEsol. Each relaxed cell was searched for lower electronic states. A strained one starts from the unstrained structure and magnetic order, so another form may come lower under strain. Dipoles come from the stress less the perfect supercell's, averaged over the defect's own symmetry.", "known_error": "This kind missed its check against measurements. The main methods missed five measured migration volumes, all small, by 93% of their mean size on average. Only one was in a host with a gap, germanium, where r²SCAN has the right sign but over twice the size. No saddle's anisotropy was checked. A migration volume can depend on the supercell's size, mostly in oxides and Ge. In r²SCAN a larger supercell changed 13 of 77 migration volumes by over 10% and 0.5 Å³, with a median of 19% among those. Ten of them were among the 32 in oxides, and two among the five in Ge.", "definitions": "Strain and stress are positive in tension. The conventional cell's a lies along x and its b in the plane of x and y, and tensors are listed as xx, yy, zz, yz, xz and xy. The elastic dipole is minus the formation energy's slope in the strain, with the atoms' chemical potentials fixed. The relaxation volume is that energy's slope in the pressure, where 1 Å³ is 6.24 meV/GPa. It's the crystal's change of volume at a fixed number of sites. An atom's listed neighbours are only its nearest, and may leave out bonds that are over about a tenth longer. The barrier is the saddle's energy over the lowest form's, which needn't lie beside it, and leaves out the defect's formation. The migration dipole is the saddle's less the mean over the lowest form's orientations, and a positive migration volume means that pressure raises the barrier. Under biaxial strain the crystal is a film on the named plane with a free face, and under uniaxial stress a bar along the named direction with free sides, both by linear elasticity. Slopes are for the printed orientation under each equivalent plane or direction. The series takes at each sign the one that lowers the energy most, as if the defect could turn, and does so for the form and the saddle separately, so it gives the easiest copy of this hop, which needn't be enough for long-range travel. The barrier's slopes hold only while a strain splits the lowest form's orientations by less than kT.", "notes": ["This charge needn't be the stable one at a given Fermi level."], "host_crystal": {"space_group": "F-43m", "a_b_c_Å": {"r²SCAN": [5.452, 5.452, 5.452], "HSE06": [5.465, 5.465, 5.465], "PBEsol": [5.438, 5.438, 5.438]}, "volume_per_atom_Å3": {"r²SCAN": 20.26, "HSE06": 20.4, "PBEsol": 20.1}, "bulk_modulus_GPa": {"r²SCAN": 88, "HSE06": 88, "PBEsol": 85}, "elastic_constants_in_r²SCAN_GPa": {"C11": 142, "C12": 61, "C44": 73}, "band_gap_eV": {"r²SCAN": 1.85, "HSE06": 2.27, "PBEsol": 1.46}, "gap_under_pressure_meV_per_GPa": {"r²SCAN": -19.1, "HSE06": -20.1, "PBEsol": -21.1}}, "lowest_form": {"charge": 0, "net_spin_μB": 0, "structure_in_r²SCAN": {"point_group_within_0.04_Å": "-43m", "in_words": "One Ar lies between the sites, with 4 Ga at 2.56 Å and 6 P at 2.84 Å.", "nearest_atoms_Å": ["Ar 0.00 0.00 0.00", "Ga -1.48 -1.48 -1.48", "Ga 1.48 1.48 -1.48", "Ga 1.48 -1.48 1.48", "Ga -1.48 1.48 1.48", "P 0.00 2.84 0.00", "P 0.00 0.00 -2.84", "P 0.00 0.00 2.84", "P -2.84 0.00 0.00", "P 2.84 0.00 0.00", "P 0.00 -2.84 0.00"]}, "Bader_charges_and_volumes_in_r²SCAN": "Ar -0.16 e and 15.6 Å³; the perfect host's Ga +0.92 e and 14.7 Å³; the perfect host's P -0.92 e and 25.8 Å³", "elastic_dipole_eV": {"r²SCAN": [15.3, 15.3, 15.3, 0.0, 0.0, 0.0], "HSE06": [14.7, 14.7, 14.7, 0.0, 0.0, 0.0], "PBEsol": [14.1, 14.1, 14.1, 0.0, 0.0, 0.0]}, "relaxation_volume_Å3": {"r²SCAN": 27.9, "HSE06": 26.8, "PBEsol": 26.6}}, "saddle": {"charge": 0, "net_spin_μB": 0, "structure_in_r²SCAN": {"point_group_within_0.04_Å": "m", "in_words": "One Ar lies between the sites, with 1 Ga at 2.46 Å, 1 Ga at 2.63 Å, 3 P at 2.78 to 2.88 Å and 2 Ga at 2.82 Å. One Ga has 3 P at 2.28 to 2.38 Å and 1 Ar at 2.46 Å, and lies 0.90 Å from a site of Ga, which in the perfect crystal has 4 neighbours at a mean 2.36 Å. The host's other largest moves are P by 0.77 Å and Ga by 0.32 Å.", "nearest_atoms_Å": ["Ga -0.86 -0.86 -0.16", "Ar 0.86 0.86 0.16", "P -1.76 -1.76 -2.05", "P 1.00 -1.92 0.89", "P -1.92 1.00 0.89", "Ga 2.60 2.60 -0.80", "P 1.45 1.45 -2.50", "Ga 2.44 -0.37 2.14", "Ga -0.37 2.44 2.14"]}, "Bader_charges_and_volumes_in_r²SCAN": "Ar -0.12 e and 17.7 Å³; Ga +0.92 e and 15.6 Å³", "elastic_dipole_eV": {"r²SCAN": [16.9, 16.9, 16.7, -5.7, -5.7, 4.6], "HSE06": [16.5, 16.5, 16.1, -5.5, -5.5, 4.6], "PBEsol": [15.5, 15.5, 15.4, -4.9, -4.9, 3.9]}, "relaxation_volume_Å3": {"r²SCAN": 30.7, "HSE06": 29.9, "PBEsol": 29.2}}, "hop": {"largest_moves_between_its_ends": "Ar by (-0.5, -1.0, -2.2) Å, P by (0.9, 0.9, -0.8) Å and Ga by (-0.5, -0.5, 0.7) Å", "barrier_eV": {"r²SCAN": 0.84, "HSE06": 0.87, "PBEsol": 0.81}, "migration_dipole_eV": {"r²SCAN": [1.6, 1.6, 1.4, -5.7, -5.7, 4.6], "HSE06": [1.8, 1.8, 1.4, -5.5, -5.5, 4.6], "PBEsol": [1.4, 1.4, 1.4, -4.9, -4.9, 3.9]}, "migration_volume_Å3": {"r²SCAN": 2.8, "HSE06": 3.1, "PBEsol": 2.7}, "slopes_of_the_barrier": {"meV_per_%_of_biaxial_strain": {"(0 0 1)": {"r²SCAN": -20, "HSE06": -25, "PBEsol": -16}, "(0 1 0), (1 0 0)": {"r²SCAN": -17, "HSE06": -17, "PBEsol": -15}}, "meV_per_%_of_strain_under_uniaxial_stress": {"[1 1 0]": {"r²SCAN": -56, "HSE06": -59, "PBEsol": -48}, "[1 -1 0]": {"r²SCAN": 37, "HSE06": 35, "PBEsol": 32}, "[1 0 -1], [0 1 -1]": {"r²SCAN": -66, "HSE06": -65, "PBEsol": -57}, "[0 1 1], [1 0 1]": {"r²SCAN": 50, "HSE06": 48, "PBEsol": 43}}}, "classical_rates_with_an_assumed_prefactor_of_1e13_per_s": {"at_400_°C": {"log10_of_hops_per_s": {"r²SCAN": 6.7, "HSE06": 6.5, "PBEsol": 6.9}, "factor_at_1_GPa_of_pressure": {"r²SCAN": 0.74, "HSE06": 0.72, "PBEsol": 0.75}, "range_of_the_methods_in_decades": 0.5}}}, "agreement_of_the_methods": "Each of the defect's volumes and slopes has 3 methods. Of the 9 that aren't close to zero, they agree on every sign, and their range is a median 14% of the largest size.", "series_in_r²SCAN": {"hydrostatic_pressure": {"volume_change_%": [-1.5, 0.0, 1.5], "pressure_GPa": [1.36, 0.0, -1.27], "lowest_form": {"change_in_formation_energy_meV": [233, 0, -225], "mean_distance_from_Ar_to_its_4_nearest_Ga_Å": [2.547, 2.559, 2.571]}, "saddle": {"change_in_formation_energy_meV": [255, 0, -249], "mean_distance_from_Ar_to_its_2_nearest_Ga_Å": [2.535, 2.547, 2.56]}, "barrier_eV": [0.865, 0.843, 0.819]}, "biaxial_strain_on_(0 0 1)_unless_another_is_named": {"strain_%": [-2.0, -1.0, 0.0, 1.0, 2.0], "stress_GPa": [-3.24, -1.57, 0.0, 1.46, 2.83], "volume_change_per_unit_strain": 1.15, "lowest_form": {"change_in_formation_energy_meV": [368, 180, 0, -171, -334], "mean_distance_from_Ar_to_its_4_nearest_Ga_Å": [2.541, 2.55, 2.559, 2.569, 2.578]}, "saddle": {"plane": ["(0 1 0)", "(0 1 0)", null, "(0 0 1)", "(0 0 1)"], "change_in_formation_energy_meV": [389, 193, 0, -198, -400], "mean_distance_from_Ar_to_its_2_nearest_Ga_Å": [2.538, 2.542, 2.547, 2.565, 2.584]}, "barrier_eV": [0.864, 0.857, 0.843, 0.817, 0.778]}, "uniaxial_stress_along_[1 1 0]_unless_another_is_named": {"strain_%": [-1.0, 0.0, 1.0], "stress_GPa": [-1.52, 0.0, 1.45], "volume_change_per_unit_strain": 0.56, "lowest_form": {"change_in_formation_energy_meV": [86, 0, -86], "mean_distance_from_Ar_to_its_4_nearest_Ga_Å": [2.555, 2.559, 2.564]}, "saddle": {"direction": ["[0 1 1]", null, "[1 0 -1]"], "change_in_formation_energy_meV": [34, 0, -157], "mean_distance_from_Ar_to_its_2_nearest_Ga_Å": [2.546, 2.547, 2.551]}, "barrier_eV": [0.791, 0.843, 0.772]}}, "run_times": ["r²SCAN relaxation and search for lower states of the perfect supercell, in the DFT code (256 atoms): 176 s on 32 vCPUs (AMD EPYC).", "r²SCAN relaxation and search for lower states, in the DFT code (257 atoms): 268 s on 32 vCPUs (AMD EPYC 9755).", "r²SCAN relaxations and searches for lower states under strain of the perfect supercell, in the DFT code, 6 runs (256 atoms): 302 to 649 s each on 32 vCPUs (AMD EPYC).", "r²SCAN relaxations and searches for lower states under strain, in the DFT code (257 atoms): 2,022 s on 32 vCPUs (AMD EPYC 9755).", "r²SCAN saddle search and search for lower states, in the DFT code (257 atoms): 1,273 s on 32 vCPUs (AMD EPYC 9755).", "r²SCAN saddle searches and searches for lower states under strain, in the DFT code (257 atoms): 2,419 s on 32 vCPUs (AMD EPYC 9755).", "HSE06 relaxation and search for lower states of the perfect supercell, in the DFT code (256 atoms): 56 s on one H200.", "HSE06 relaxation and search for lower states, in the DFT code (257 atoms): 56 s on one H100.", "HSE06 saddle search and search for lower states, in the DFT code (257 atoms): 65 s on one H100.", "PBEsol relaxation and search for lower states of the perfect supercell, in the DFT code (256 atoms): 196 s on 16 vCPUs (AMD EPYC).", "PBEsol relaxation and search for lower states, in the DFT code (257 atoms): 342 s on 16 vCPUs (AMD EPYC 9755).", "PBEsol saddle search and search for lower states, in the DFT code (257 atoms): 529 s on 16 vCPUs (Intel Xeon 6975P-C)."]}